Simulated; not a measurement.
{"formula": "Ti6Nb5Au", "space_group": "Immm", "property": "magnetic ground state among collinear orders", "method": {"name": "r²SCAN", "program": "dft", "known_error": "On metals with no moment on V to Ni or in an f shell in our tests, it told rightly whether a magnet has a net moment or is an antiferromagnet in 4 of 7, gave moments to 7 of 18 that have no magnetic order, and made weak magnets' moments several times too large. Its competing phases and elements may have used any of our builds. Put on one zero, their energies agreed within 0.13 meV per atom in nine of ten, but about one magnetic run in fifty ended in another state."}, "notes": ["The moments are spins alone, and a site's is that within a sphere whose radius is about 0.4 of its atom's shortest bond.", "A label such as Ti1 counts that element's sites, in the structure's order.", "The values with spin–orbit coupling rest on a further run, with no atom moved and the spins started along c. All the others leave it out.", "r²SCAN can give a metal moments that are too large, or that the real one lacks, and can choose the wrong order."], "caution": "Some of these results are doubtful; see the notes after them.", "values": {"magnetic_order": "antiferromagnetic", "kind_of_order_is_decided_in_this_method": false, "net_moment_μB_per_formula_unit": 0.0, "site_moments_μB": {"Ti1": [0.47, -0.47], "Ti2": [0.56, -0.56]}, "with_spin_orbit": {"sizes_of_spin_moments_μB": {"Ti": 0.51}}, "without_it_on_the_same_k_points": {"sizes_of_spin_moments_μB": {"Ti": 0.52}}, "list_of_orders": [{"order": "the ground state's order (spins opposed in all of the Ti1–Ti1 pairs at 3.23 Å)", "energy_meV_per_magnetic_atom": -7.9}, {"order": "parallel spins (0.2 μB on only 1/3 of the Ti)", "energy_meV_per_magnetic_atom": 0}]}, "structure": {"cell": {"a": 4.599, "b": 6.538, "c": 13.758}, "sites": [["Ti", "4g", 0, 0.2467, 0], ["Ti", "8l", 0, 0.2514, 0.3325], ["Nb", "2b", 0, 0.5, 0.5], ["Nb", "4i", 0, 0, 0.1649], ["Nb", "4j", 0.5, 0, 0.3297], ["Au", "2c", 0.5, 0.5, 0]], "relaxed_in": "r²SCAN", "starting_structure": "a calculated one from the Alexandria database"}, "ground_state": {"method": "r²SCAN", "program": "dft", "energy_above_hull_meV_per_atom": 88}, "notes_on_the_results": {"notes": ["By their coarse meshes of k-points, the list's energies can be several meV off.", "The magnetic order is undecided, since the lowest states are too close to rank with confidence. The values are for one of them. Spins are opposed in all of the Ti1–Ti1 pairs at 3.23 Å and in all of the Ti2–Ti2 pairs at 3.23 Å. The spins form alternating (110) layers, 1.9 Å apart.", "This is the lowest state found from 25 collinear starts. The list's distances and energies, per Ti, are from rougher runs with fewer k-points, on one structure close to the final one. With the two compared states relaxed and with the full k-points, this state lies 4.0 meV per Ti below the state without moments."]}}